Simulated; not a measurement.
{"formula": "Cu2In2TeS3", "space_group": "C2", "property": "electric field gradients and quadrupole couplings", "method": {"name": "r²SCAN", "program": "dft", "known_error": "In our tests on 74 crystals, 83 quadrupole couplings of various elements lay typically 10% from the measured ones, and within 25% four times in five, though small ones can be far off."}, "notes": ["The gradients are for atoms at rest. Vzz is the tensor's principal value of largest size. A coupling is the size of eQVzz/h, for the isotope's tabulated quadrupole moment Q (Stone, IAEA, INDC(NDS)-0833, 2021). A site's number counts its element's sites in the structure's order.", "Spin–orbit coupling is left out, which can move the gradients at and beside In and Te. In our tests it moved some heavy elements' by next to nothing, and Bi's in Bi₂Se₃ by over half.", "The remaining notes are on the crystal's structure and ground state.", "The ground state's two gaps alone don't show whether spin–orbit coupling has inverted the bands.", "r²SCAN puts Cu's and Ag's filled d levels too high, so such a compound's gap is typically 0.6 to 1.1 eV too narrow, and can close."], "caution": "Some of these results are doubtful; see the notes after them.", "structure": {"cell": {"a": 12.778, "b": 5.715, "c": 5.678, "beta": 116.22}, "sites": [["Cu", "4c", 0.1382, 0, 0.415], ["In", "4c", 0.1297, 0.4597, 0.8648], ["Te", "2a", 0, 0.7695, 0], ["S", "2b", 0, 0.1974, 0.5], ["S", "4c", 0.2498, 0.7282, 0.7255]], "relaxed_in": "r²SCAN", "starting_structure": "a calculated one from the Open Quantum Materials Database"}, "values": {"sites": {"Cu": {"Vzz_1e21_V_per_m2": 2.41, "asymmetry": 0.13, "Vzz_axis": "at 76° to its shortest bond (to S)", "isotope": "63Cu", "quadrupole_coupling_size_MHz": 12.8, "highest_NQR_line_MHz": 6.43}, "In": {"Vzz_1e21_V_per_m2": -1.44, "asymmetry": 0.94, "isotope": "115In", "quadrupole_coupling_size_MHz": 26.9, "highest_NQR_line_MHz": 4.14}, "Te": {"Vzz_1e21_V_per_m2": -28.4, "asymmetry": 0.42}, "S1": {"Vzz_1e21_V_per_m2": 6.43, "asymmetry": 0.88, "isotope": "33S", "quadrupole_coupling_size_MHz": 10.8, "highest_NQR_line_MHz": 6.06}, "S2": {"Vzz_1e21_V_per_m2": -6.64, "asymmetry": 0.45, "isotope": "33S", "quadrupole_coupling_size_MHz": 11.1, "highest_NQR_line_MHz": 5.76}}}, "ground_state": {"method": "r²SCAN", "program": "dft", "energy_above_hull_meV_per_atom": 29, "magnetic_order": "none"}, "notes_on_the_results": {"notes": ["Among the atoms of Cu, Vzz lies along 2 different directions.", "By Löwdin's projections, Cu's d orbitals hold 9.81 electrons, and dxy + dx²−y² − (dxz + dyz)/2 − dz² is −0.01, with z along the axis of Vzz. These counts move charge from anions to cations, so they compare only between sites with like neighbours, and to about 0.03 electron. A positive imbalance makes Vzz more positive, but uneven p orbitals, which aren't counted, often outweigh it.", "Where the asymmetry is near 1, Vzz's sign and axis say little."]}, "run_times": {"this_property": ["r²SCAN single point with electric field gradients (8 atoms, 200 k-points): 19 s on 4 vCPUs (AMD EPYC).", "r²SCAN single point (8 atoms, 200 k-points): 26 s on 4 vCPUs (AMD EPYC).", "Together these used 3.0 vCPU-minutes."]}}